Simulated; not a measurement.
{"material": "amorphous Bi₄₃Pb₃₇Ba₂₀ oxide", "nominal_atomic_percent": {"Ba": 9.03, "Bi": 19.41, "O": 54.85, "Pb": 16.7}, "how_its_cells_were_made": "The learned potential PET-MAD-S 1.6 cooled 6 melts of about 101 atoms (starting temperature 4100 to 4500 K) at 91 to 98 K/ps, with its pressure corrected to DFT's, to 45% of their starting temperature, and then to 300 K in a few ps. VASP, in r²SCAN+rVV10 without spin, then relaxed each glass's atoms and volume at 0 K. Springs kept the hot anions from pairing. So fast a quench leaves more disorder than a real glass has, and the composition may really crystallise or unmix.", "cell": "Number 4 of 5. One cell's values scatter about the glass's.", "atoms_in_the_cell": {"Ba": 9, "Bi": 18, "O": 52, "Pb": 16}, "structure": {"method": "A learned potential's quench, last relaxed in r²SCAN+rVV10 by our DFT code.", "cubic_cell_side_angstrom": 12.769, "positions_angstrom": {"Ba": [[4.59, 0.94, 6.53], [7.57, 4.93, 3.97], [5.15, 8.52, 6.36], [1.87, 7.42, 8.79], [7.4, 0.73, 0.16], [10.83, 6.58, 1.92], [3.01, 3.9, 8.7], [0.01, 0.57, 5.61], [5.27, 4.87, 0.24]], "Bi": [[8.48, 6.13, 11.91], [4.46, 10.86, 9.4], [11.24, 3.77, 4.93], [5.95, 7.5, 9.86], [1.64, 0.49, 8.99], [0.62, 2.07, 2.06], [9.38, 8.87, 4.66], [4.35, 1.22, 2.31], [4.4, 1.68, 11.13], [7.46, 11.26, 6.48], [7.16, 11.1, 2.81], [10.58, 10.81, 1.95], [12.23, 3.55, 8.59], [2.33, 11.35, 3.55], [3.9, 5.34, 5.53], [10.63, 11.95, 8.53], [5.32, 9.66, 12.62], [12.7, 4.88, 12.0]], "O": [[3.64, 1.3, 9.04], [4.03, 3.68, 11.03], [2.53, 1.08, 11.76], [8.28, 5.81, 1.34], [3.41, 6.2, 7.37], [8.8, 7.13, 3.79], [10.29, 9.73, 0.11], [6.78, 10.93, 0.47], [11.32, 9.06, 3.15], [12.35, 2.99, 10.62], [5.66, 6.22, 2.65], [2.2, 12.59, 7.0], [8.74, 12.24, 1.91], [6.22, 0.53, 2.91], [3.66, 12.2, 1.49], [5.42, 11.23, 6.42], [0.6, 7.04, 2.5], [3.38, 7.33, 4.63], [1.55, 9.69, 2.58], [11.54, 1.61, 1.36], [0.05, 2.75, 4.0], [9.56, 1.52, 11.75], [7.0, 8.49, 8.27], [11.18, 1.07, 9.09], [7.31, 0.89, 6.31], [0.69, 5.2, 9.01], [8.92, 9.75, 2.76], [5.9, 5.96, 5.82], [5.16, 2.14, 0.67], [4.2, 11.12, 11.57], [0.86, 10.86, 5.03], [12.5, 11.55, 7.77], [0.34, 4.32, 1.25], [4.03, 8.9, 8.93], [1.0, 0.11, 3.09], [0.99, 2.41, 7.73], [10.66, 4.43, 12.46], [9.6, 8.66, 10.36], [10.84, 11.33, 10.49], [6.54, 7.04, 12.12], [4.74, 3.49, 6.68], [10.22, 4.24, 3.23], [6.22, 9.46, 10.74], [10.37, 1.94, 5.57], [8.33, 11.88, 4.59], [3.02, 6.55, 1.17], [7.85, 6.34, 9.69], [2.38, 11.21, 9.47], [8.17, 3.9, 6.25], [7.38, 9.45, 5.2], [12.24, 7.04, 12.43], [7.72, 4.14, 11.83]], "Pb": [[11.64, 9.03, 11.18], [8.75, 10.49, 11.31], [1.39, 8.11, 0.7], [7.28, 7.61, 1.94], [1.55, 10.5, 7.15], [9.44, 3.36, 10.61], [1.86, 5.28, 2.6], [9.01, 7.66, 8.44], [2.26, 11.83, 12.5], [8.87, 2.15, 7.32], [4.17, 7.87, 2.72], [9.82, 2.98, 1.27], [11.68, 0.85, 11.4], [8.18, 1.24, 4.2], [0.43, 8.58, 4.24], [6.49, 4.62, 7.53]]}}, "density": {"method": "The volume that VASP's r²SCAN+rVV10 gave after the learned potential's quench.", "known_error": "It was 4% from the measured density (root mean square) in 45 oxide glasses and dense films.", "g_per_cm3": 7.29}, "thermal_conductivity": {"method": "Calculated by the harmonic theory of Allen and Feldman, in r²SCAN+rVV10 without spin, by our plane-wave PAW DFT code. That relaxed the cell's atoms again at its volume, to 0.003 eV/Å, and found its force constants by perturbation theory, at 500 eV and Γ. They were interpolated to 4×4×4 wavevectors, with the long-ranged forces of the Born charges. A mode's diffusivity sums its couplings to the others by the heat flux, and we gave that sum's delta function a Gaussian's standard deviation of 0.65 meV, which is four spacings of the lower half of the modes. The modes have Bose–Einstein statistics, and the structure is frozen at every temperature. Anharmonicity, the long free paths of sound waves, any electrons' heat and a film's interfaces are left out.", "known_error": "It usually reads low, and it failed its check on films. For about 55 bulk oxide glasses at room temperature, it gave a median 0.8 of the measured value, and 0.65 to 1.1 for eight in ten. About a quarter of those were measured as diffusivities, which we multiplied by our own heat capacities. For 19 oxide and nitride films the median was 0.8 too, but that range was 0.5 to 1.6, and it predicted the changes between one laboratory's films no better than assuming none. In–Zn and In–Ga–Zn oxides read 0.45 to 0.75, and no oxide of Hf or Zr could be checked. Other temperatures are nearly unchecked, and the cold values can be much lower still, as Si₃N₄'s was at 100 K.", "cautions": ["Some of these results are doubtful; see the notes after them."], "at_300_k_w_per_m_k": 0.338, "along_x_y_and_z_at_300_k_w_per_m_k": [0.297, 0.38, 0.339], "by_temperature_w_per_m_k": {"100 K": 0.209, "150 K": 0.261, "200 K": 0.297, "250 K": 0.322, "300 K": 0.338, "400 K": 0.358, "500 K": 0.368, "600 K": 0.374}, "notes_on_the_results": {"cautions": ["In this cell, some interpolated modes away from Γ are imaginary, and are left out."]}}, "dielectric_response": {"method": "Perturbation theory in r²SCAN+rVV10 by our DFT code, on a shifted 2×2×2 mesh, with the ions' part from the harmonic modes at Γ. One soft mode can dominate that part in a cell.", "known_error": "These weren't themselves checked against measurements. In 356 oxide cells both constants were a median 2% above those of a method in VASP, whose static constant erred by about 25% against measured oxides. That one was 1.6 to 1.8 times too high for five of nine films with much La or Zr, and only 0.4 to 0.6 of the four highest measured constants, those of Nb₂O₅, SrTa₂O₆, LaLuO₃ and a bismuth borate.", "electronic_dielectric_constant": 4.52, "static_dielectric_constant": 18.6, "mean_born_charges_e": {"Ba": 2.81, "Bi": 3.25, "O": -2.4, "Pb": 2.55}}, "notes_on_the_results": {"remarks": ["One melt gave no relaxation. The relaxation stalled."]}, "run_times": ["r²SCAN+rVV10 relaxation, perturbation theory with a field and Allen–Feldman sums in our DFT code (95 atoms): 1,896 s on 16 vCPUs (AMD EPYC)."]}